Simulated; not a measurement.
{"formula": "Ag3AuO2", "space_group": "R-3m", "property": "orbital make-up of the electronic states", "method": {"name": "r²SCAN, with Löwdin's projections of the states", "program": "our DFT code", "known_error": "In our tests on 61 crystals, our DFT code and VASP agreed within 0.05 eV on a centre and 1 point on a share nine times in ten, but another choice of orbitals often changes a share by 10 to 60% of itself, and typically moves a centre by 0.1 eV, or by 0.3 for an early metal's d and 0.7 for a metal's p."}, "notes": ["Our DFT code projects the states on free atoms' orbitals, made orthogonal by Löwdin's method, and our own script averages over energy, so counts and shares are approximate.", "A shell's centre is the mean energy of the middle 80% of its filled states, over all its element's atoms, and its marks are the means around their 10% and 90% points. Its count includes its share of the bonds, so a formally empty shell has one too.", "What a shell has below the lowest energy that is counted, as in the 2s bands of N, O and F, is left out, so its count can be short.", "Energies are from the valence-band top, and states are counted down to −12 eV. A shell may have gaps between its marks, so its centre is a mean and needn't be a level. Weight in a distant band can pull a mark far out, and the centre too.", "The shares of the highest filled and the lowest empty state are means over any states that are degenerate with them. Those within 0.3 eV can differ, since a flatter band nearby can outweigh that state.", "These states are calculated without spin–orbit coupling, which would split Au 5d.", "The remaining notes are on the crystal's structure and ground state.", "r²SCAN puts Cu's and Ag's filled d levels too high, so such a compound's gap is typically 0.8 to 1.5 eV too narrow, and can close."], "caution": "Some of these results are doubtful; see the notes after them.", "structure": {"cell": {"a": 7.059, "c": 7.408}, "sites": [["Ag", "9d", 0.5, 0, 0.5], ["Au", "3b", 0, 0, 0.5], ["O", "6c", 0, 0, 0.2296]], "relaxed_in": "r²SCAN", "starting_structure": "a calculated one, made by putting other elements into a structure from the Materials Project or the Crystallography Open Database and relaxing it with the learned potential PET-OMat"}, "values": {"filled_shells": {"Ag 4d": {"electrons_per_atom": 9.7, "centre_eV": -3.49, "lower_mark_eV": -5.2, "upper_mark_eV": -2.0}, "Au 5d": {"electrons_per_atom": 9.4, "centre_eV": -3.47, "lower_mark_eV": -6.1, "upper_mark_eV": -1.7}, "O 2p": {"electrons_per_atom": 5.1, "centre_eV": -4.73, "lower_mark_eV": -7.0, "upper_mark_eV": -1.2}}, "shares_within_0.3_eV_of_the_valence_band_top_percent": {"Ag 4d": 40, "O 2p": 36, "Au 5d": 11, "the rest": 14}, "shares_within_0.3_eV_of_the_conduction_band_bottom_percent": {"Au 5d": 21, "Ag 4d": 15, "O 2p": 12, "the rest": 52}, "shares_of_the_highest_filled_state_percent": {"Ag 4d": 40, "O 2p": 37, "Au 5d": 11, "the rest": 12}, "shares_of_the_lowest_empty_state_percent": {"Au 5d": 26, "Ag 4d": 14, "O 2p": 9, "the rest": 52}}, "ground_state": {"method": "r²SCAN", "program": "our DFT code", "energy_above_hull_meV_per_atom": 21, "magnetic_order": "none"}, "repeats": [{"of": "the analysis of the shells", "report": ["Our own script projected VASP's r²SCAN states of our DFT code's structure on free atoms' orbitals, made orthogonal by Löwdin's method, so counts and shares are approximate.", "Filled states per atom, of the shells that this analysis covers, with their centre, and in brackets their mean energies around the 10% and the 90% mark: Ag 4d, 9.7 electrons at −3.48 eV (−5.18 to −1.98); Au 5d, 9.4 electrons at −3.50 eV (−6.15 to −1.73); O 2p, 5.1 electrons at −4.73 eV (−7.02 to −1.16).", "Energies are from the valence-band top, and states are counted down to −12 eV. A shell may have gaps between its marks, and a little weight in a distant band can pull either one far out."]}, {"of": "the analysis of the band edges", "report": ["Our own script projected VASP's r²SCAN states of our DFT code's structure on free atoms' orbitals, made orthogonal by Löwdin's method, so counts and shares are approximate.", "States within 0.3 eV of the valence-band top: 41% Ag 4d, 35% O 2p, 10% Au 5d and 14% in other orbitals. The highest filled state itself is 41% Ag 4d, 37% O 2p, 10% Au 5d and 12% in other orbitals.", "States within 0.3 eV of the conduction-band bottom: 21% Au 5d, 16% Ag 4d, 12% O 2p and 52% in other orbitals. The lowest empty state itself is 25% Au 5d, 14% Ag 4d, 9% O 2p and 52% in other orbitals.", "The analysis covers only Ag 4d, Au 5d and O 2p, so any other shell, such as the s of Ag and Au, counts among the other orbitals, however large its part."]}], "notes_on_the_results": {"notes": ["The rest of the states lies in shells that aren't named, such as most elements' outer s, or in no orbital, as between the atoms. At the conduction-band bottom it is so large that the named shells are a poor description. Most metals' empty p shells aren't projected on, so their neighbours' counts and shares take in part of that weight."]}, "run_times": {"this_property": ["Our DFT code, r²SCAN single point with density of states (6 atoms, 6×6×6 k-mesh, 12×12×12 k-mesh for the density of states): 17 s on 4 vCPUs (AMD EPYC)."]}}